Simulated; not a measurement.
{"formula": "ScP", "space_group": "Fm-3m", "property": "surface energy and work function", "of": {"face": "(1 1 0)", "termination": "ScP, with ScP at 1.88 Å beneath it as cut"}, "method": {"name": "r²SCAN on a slab", "program": "dft", "known_error": "In our r²SCAN tests, work functions were 0.2 eV too low on average and up to 0.7 (37 faces of 16 crystals), and five elements' mean surface energies within 21% of measurement; compounds' are untested."}, "notes": ["The surface stress is rough: in our test on one face of a metal, it went from 0.8 to 1.9 N/m with the mesh and the thickness.", "The cut breaks 20.0 Sc–P (2.66 Å) bonds per nm², for the two new faces together.", "The slab is bare and stoichiometric. A learned potential (PET-OMat) chose its cut and starting positions, from which r²SCAN relaxed it. A reconstruction may have been missed, and no other thickness was tried."], "structure": {"cell": {"a": 5.318}, "sites": [["Sc", "4a", 0, 0, 0], ["P", "4b", 0.5, 0.5, 0.5]], "relaxed_in": "r²SCAN", "starting_structure": "a measured one from the Crystallography Open Database", "slab": {"atoms": 16, "thickness_A": 15.0, "surface_cell": {"a": 3.76, "b": 5.32, "gamma": 90.0}}}, "values": {"surface_energy_J_per_m2": 1.68, "work_function_eV": 4.25, "tensile_surface_stress_averaged_over_directions_N_per_m": 1.2, "outer_atoms_move_out_from_slab_middle_A": {"Sc": -0.2, "P": 0.09}}, "ground_state": {"method": "r²SCAN", "program": "dft", "energy_above_hull_meV_per_atom": 0, "magnetic_order": "none"}, "notes_on_the_results": {"notes": ["Another cut of this face gives 1.31 J/m²."]}, "run_times": {"this_property": ["The learned potential PET-OMat, first guess at the structure, which DFT may not use (2 atoms): 8 s on 4 vCPUs (Intel Xeon).", "The learned potential PET-OMat, screening and relaxations of candidate slabs, 3 runs (at most 112 atoms): from 18 s (1 face) to 34 s (7 faces) on 16 vCPUs, summing to 72 s.", "r²SCAN relaxation in a fixed cell, 5 runs (cell with vacuum): from 8 s (12 atoms, 100 k-points, 4 steps) to 23 s (20 atoms, 60 k-points, 4 steps) on 16 vCPUs (AMD EPYC), summing to 91 s.", "r²SCAN single point, 5 runs: from 13 s (12 atoms, 225 k-points, cell with vacuum) to 34 s (2 atoms, 5,775 k-points) on 4 vCPUs (AMD EPYC), summing to 2.0 min.", "r²SCAN single point, 4 runs (cell with vacuum): from 14 s (16 atoms, 165 k-points) to 35 s (32 atoms, 88 k-points) on 16 vCPUs (AMD EPYC), summing to 88 s.", "Together these used 76 vCPU-minutes.", "These runs were for 5 cuts of its faces together."]}}